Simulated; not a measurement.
{"film": "fluorosilicate glass (SiOF) with 7% F", "guest": "Re", "method": "Plane-wave PAW DFT in our DFT code, at Γ, in fixed periodic cells with one added atom of the guest. Many starts were proposed by a learned potential, and r²SCAN found every structure here, with a cutoff of 330 eV, coarse grids and a held total spin. Energies are single points at those structures, with a free spin and the program's search for lower electronic states, in r²SCAN, r²SCAN+rVV10 and PBEsol at 570 eV, and in HSE06 and DD-PBE0 at 510 eV. (The cutoffs are smooth, and the program's warnings quote their upper ends, 10% higher.) Another method may prefer another site, spin or path than r²SCAN's. DD-PBE0 is PBE0 with 1/ε∞ of exact exchange, here 0.48. A full shell with a wide gap was tested for a magnetic state only in r²SCAN. There is no spin–orbit coupling, and no thermal or zero-point term. A cell's highest filled and lowest empty Kohn–Sham levels are given where they lie at the guest, shifted for its images, which can put them outside the gap.", "cells": "The film is modelled by 5 periodic cells, with no surface, which were chosen from 12 for a low energy and a wide gap. Each was built from chosen groups, with no dangling bond, by Wooten, Winer and Weaire's bond switching on our own rough springs, at a chosen 2.1 g/cm³, so its chemistry is assumed, and a deposited film has more defects. The learned potential PET-MAD-S 1.6 then relaxed each, with or without a brief anneal, and kept whichever of 50 or more local disturbances lowered it, and r²SCAN+rVV10 relaxed it to zero stress. This record uses 3 of them.", "check_against_measurements": "We found no measured energy of solution or charge level to check these against. Ten ions' bonds in silica, two silicate glasses and As₂Se₃ were a mean of 3.7% from those in X-ray absorption, and mostly too long, which missed our mark of 3%. The measured ions have compensating charges nearby, which these lack, and six are in a glass of another composition.", "known_errors": "Cells scatter by a median 0.14 eV, and in 10 trials another seed's first search moved the stablest energy by a mean of 0.15 eV (each about 6% of a typical one), and at worst by 0.65 eV. In cells four times as large, 9 energies at charge +1 moved by a mean of 0.02 eV (about 1%), 16 at +2 by 0.10 eV (2%), and 10 at higher charges by 0.25 eV (5%), and at worst by 0.53 eV. About a tenth of charged sites have a potential that is centred away from the guest, and can be further off. VASP's r²SCAN, at the same structures, differed from 21 energies of solution by a mean of 0.04 eV (1.5%). A search twice as hard found a site over 0.1 eV lower for 16 of 81 charges, and ended that much higher for 3. Real films have rarer and deeper sites, and other defects, than a few small cells do, and their density may differ.", "film_alone": {"atoms_in_a_cell": {"Si": 36, "F": 8, "O": 68}, "density_g_per_cm3": 2.2, "r²SCAN_permittivity_at_Γ_as_a_median_of_three_cells": {"static": 3.58, "optical": 2.07}, "gap_at_Γ_eV": {"r²SCAN": 6.57, "r²SCAN+rVV10": 6.45, "PBEsol": 5.86, "HSE06": 7.68, "DD-PBE0": 10.86}}, "definitions": "An energy of solution is that of moving one atom from its own crystal (hcp Re, relaxed in each semilocal method on a dense mesh), or from the vacuum, to the lowest site found in a cell. Any electrons go to or from the middle of that method's gap. A real contact sets another Fermi level, and each eV higher adds the charge × 1 eV, so a negative energy needn't mean that the metal dissolves. A charge is the whole cell's, and needn't be the guest's oxidation state. Its images are corrected by Kumagai and Oba's scheme. Charges from 0 to +3 were tried. A learned potential relaxed over 100 starts in a cell, in its voids and its bonds, and at each charge r²SCAN relaxed the lowest few and some others. The guest replaces no atom, so a slow reaction with the film could end lower. A charge has values only if r²SCAN leaves no loose electron, hole or spin in the film in at least half of the cells, though the film's own bonds may take up or give a pair of electrons. A level under 0 or over the gap lies in a band. Two of the film's atoms count as bonded up to 0.33 Å over their covalent radii's sum, unless both are Si, Ge, B or P and they share two or more N, O or C neighbours. A bond is listed as broken or made only if their distance also changes by over 0.5 Å, and a metal's contacts with metals, Si or Ge aren't listed.", "stablest_charge_at_mid-gap": {"r²SCAN": "0", "r²SCAN+rVV10": "0", "PBEsol": "0", "HSE06": "+1", "DD-PBE0": "+2"}, "its_mean_energy_of_solution_eV": {"from_its_crystal": {"r²SCAN": 6.36, "r²SCAN+rVV10": 6.42, "PBEsol": 6.73}, "from_the_free_atom": {"r²SCAN": -1.14, "r²SCAN+rVV10": -1.54, "PBEsol": -2.06, "HSE06": -0.68, "DD-PBE0": -0.53}}, "references'_moments_μB": {"the_free_atom": 5.0}, "mean_charge_levels_over_the_valence_edge_eV": {"r²SCAN": {"+3/+2": -0.16, "+2/+1": 1.81, "+1/0": 3.13}, "r²SCAN+rVV10": {"+3/+2": -0.13, "+2/+1": 1.81, "+1/0": 3.12}, "PBEsol": {"+3/+2": 0.04, "+2/+1": 0.91, "+1/0": 2.62}, "HSE06": {"+3/+2": 0.61, "+2/+1": 2.85, "+1/0": 4.12}, "DD-PBE0": {"+3/+2": 2.26, "+2/+1": 5.45, "+1/0": 6.3}}, "methods_agree_on": {"the_stablest_charge": false, "the_sign_from_its_crystal": true, "the_sign_from_the_free_atom": true}, "by_charge": {"0": {"mean_from_its_crystal_eV": {"r²SCAN": 6.36, "r²SCAN+rVV10": 6.42, "PBEsol": 6.73}, "mean_from_the_free_atom_eV": {"r²SCAN": -1.14, "r²SCAN+rVV10": -1.54, "PBEsol": -2.06, "HSE06": -0.4, "DD-PBE0": 0.35}, "r²SCAN_lowest_sites": {"cell 1": {"from_its_crystal_eV": 6.41, "film's_bonds_changed": {"broken": {"Si–F": 1, "Si–O": 1}}, "neighbours_Å": "O 1.84, F 1.86, Si 2.40, Si 2.42, F 2.65", "guest's_Bader_charge_e": 0.54, "cell's_moment_μB": 1.0, "guest's_Hirshfeld_moment_μB": 0.8, "highest_filled_level": {"over_the_film's_valence_edge_eV": 2.72, "share_on_the_guest": 0.63}, "lowest_empty_level": {"over_the_film's_valence_edge_eV": 3.89, "share_on_the_guest": 0.59}, "atoms_within_3.6_Å_of_the_guest_xyz": "O 1.79 -0.03 0.44; F -1.39 1.03 -0.66; Si -0.23 -2.08 -1.16; Si -1.50 -0.57 1.80; F 0.74 2.34 -1.01; O -1.59 -1.76 -1.97; Si 3.17 0.23 -0.43; O -2.92 -0.85 1.03; O -1.69 0.77 2.75; O -0.55 -3.32 -0.17; O 2.83 1.14 -1.73; O 0.85 -2.61 -2.29"}, "cell 2": {"from_its_crystal_eV": 6.57, "film's_bonds_changed": {"broken": {"Si–O": 1}}, "neighbours_Å": "O 1.91, F 2.24, Si 2.36, O 2.47", "guest's_Bader_charge_e": 0.75, "cell's_moment_μB": 3.0, "guest's_Hirshfeld_moment_μB": 2.58, "highest_filled_level": {"over_the_film's_valence_edge_eV": 4.02, "share_on_the_guest": 0.77}, "lowest_empty_level": {"over_the_film's_valence_edge_eV": 5.37, "share_on_the_guest": 0.66}, "atoms_within_3.6_Å_of_the_guest_xyz": "O -0.50 0.86 1.63; F 0.48 -1.32 -1.75; Si 2.13 0.89 -0.48; O -2.02 -1.35 0.44; Si 0.46 0.87 2.92; O -0.19 -2.33 2.03; O 3.16 -0.44 -0.66; O 1.40 -0.46 2.99; Si -1.61 -2.65 1.36; O 2.32 1.68 -1.95; O -3.33 0.35 -0.98; O 2.91 1.95 0.51"}, "cell 3": {"from_its_crystal_eV": 6.1, "film's_bonds_changed": {"broken": {"Si–O": 2}}, "neighbours_Å": "O 1.69, O 2.29, Si 2.34, Si 2.43, O 2.62", "guest's_Bader_charge_e": 0.44, "cell's_moment_μB": 1.0, "guest's_Hirshfeld_moment_μB": 0.67, "highest_filled_level": {"over_the_film's_valence_edge_eV": 3.47, "share_on_the_guest": 0.56}, "lowest_empty_level": {"over_the_film's_valence_edge_eV": 5.06, "share_on_the_guest": 0.54}, "atoms_within_3.6_Å_of_the_guest_xyz": "O -0.79 1.34 0.66; O 0.83 -1.71 1.27; Si 2.05 0.92 -0.65; Si -0.82 0.48 -2.24; O 1.05 -2.09 -1.16; Si 0.67 -2.93 0.17; O 2.89 -0.22 -1.55; O 3.03 1.25 0.63; O -2.43 0.81 -2.22; O -3.20 -1.05 -0.45; O 2.01 2.30 -1.56; O -0.70 -0.77 -3.28; O -0.87 -3.33 0.18; O -0.12 1.73 -3.04; O 0.31 -0.47 3.46; Si 2.35 -1.63 -2.08; Si 1.14 -1.71 2.90"}}}, "+1": {"mean_from_its_crystal_eV": {"r²SCAN": 6.51, "r²SCAN+rVV10": 6.53, "PBEsol": 7.04}, "mean_from_the_free_atom_eV": {"r²SCAN": -0.99, "r²SCAN+rVV10": -1.43, "PBEsol": -1.75, "HSE06": -0.68, "DD-PBE0": -0.51}, "r²SCAN_lowest_sites": {"cell 1": {"from_its_crystal_eV": 6.58, "charge_correction_in_that_eV": 0.41, "film's_bonds_changed": {"broken": {"Si–O": 1}}, "neighbours_Å": "O 1.88, O 2.21, Si 2.42", "guest's_Bader_charge_e": 0.84, "cell's_moment_μB": 4.0, "guest's_Hirshfeld_moment_μB": 3.4, "highest_filled_level": {"over_the_film's_valence_edge_eV": 0.94, "share_on_the_guest": 0.61}, "lowest_empty_level": {"over_the_film's_valence_edge_eV": 3.05, "share_on_the_guest": 0.79}, "atoms_within_3.6_Å_of_the_guest_xyz": "O 0.58 1.68 -0.61; O -0.82 -1.96 0.61; Si -1.80 -0.23 -1.61; O 2.76 -0.41 0.27; F -1.55 1.55 1.85; O 1.31 -1.68 1.97; Si 0.33 -2.84 1.47; O -2.86 -1.21 -0.83; O -1.20 -1.07 -2.84; Si 1.87 2.65 -0.63; Si -2.51 -2.10 0.46; O -2.49 1.15 -2.06; Si 2.78 -1.02 1.78"}, "cell 2": {"from_its_crystal_eV": 6.49, "charge_correction_in_that_eV": 0.46, "film's_bonds_changed": {"broken": {"Si–O": 1}}, "neighbours_Å": "O 1.88, F 2.19, O 2.40, Si 2.49", "guest's_Bader_charge_e": 1.2, "cell's_moment_μB": 4.0, "guest's_Hirshfeld_moment_μB": 3.46, "highest_filled_level": {"over_the_film's_valence_edge_eV": 0.61, "share_on_the_guest": 0.58}, "lowest_empty_level": {"over_the_film's_valence_edge_eV": 2.82, "share_on_the_guest": 0.8}, "atoms_within_3.6_Å_of_the_guest_xyz": "O -0.39 0.84 1.63; F 0.50 -1.18 -1.78; O -1.93 -1.37 0.40; Si 2.30 0.84 -0.48; O -0.04 -2.25 1.85; Si 0.59 0.87 2.95; O 3.18 -0.55 -0.52; O 1.53 -0.46 2.90; Si -1.50 -2.67 1.34; O -3.20 0.33 -1.00; O 2.28 1.52 -1.96; Si -3.46 -0.92 -0.04; O 3.00 1.92 0.50"}, "cell 3": {"from_its_crystal_eV": 6.47, "charge_correction_in_that_eV": 0.46, "film's_bonds_changed": {"broken": {"Si–O": 2}}, "neighbours_Å": "O 1.65, O 2.19, Si 2.41, O 2.41, Si 2.49", "guest's_Bader_charge_e": 0.61, "cell's_moment_μB": 0, "highest_filled_level": {"over_the_film's_valence_edge_eV": 0.54, "share_on_the_guest": 0.75}, "lowest_empty_level": {"over_the_film's_valence_edge_eV": 2.36, "share_on_the_guest": 0.6}, "atoms_within_3.6_Å_of_the_guest_xyz": "O -0.62 1.44 0.48; O 0.70 -1.65 1.26; Si 2.05 1.03 -0.73; O 0.90 -1.94 -1.11; Si -0.88 0.47 -2.28; Si 0.56 -2.92 0.17; O 2.76 -0.17 -1.61; O 2.97 1.31 0.57; O -1.00 -3.22 0.18; O -2.45 0.86 -2.16; O -3.26 -0.97 -0.43; Si 2.22 -1.60 -2.09; O -0.82 -0.83 -3.24; O 1.91 2.38 -1.61; O 0.16 -0.44 3.46; O -0.12 1.66 -3.08; Si 1.03 -1.66 2.92"}}}, "+2": {"mean_from_its_crystal_eV": {"r²SCAN": 7.99, "r²SCAN+rVV10": 7.94, "PBEsol": 9.06}, "mean_from_the_free_atom_eV": {"r²SCAN": 0.49, "r²SCAN+rVV10": -0.02, "PBEsol": 0.28, "HSE06": 0.32, "DD-PBE0": -0.53}, "r²SCAN_lowest_sites": {"cell 1": {"from_its_crystal_eV": 7.93, "charge_correction_in_that_eV": 1.68, "film's_bonds_changed": "none", "neighbours_Å": "O 2.07, O 2.09, O 2.51, F 2.54, O 2.62", "guest's_Bader_charge_e": 1.49, "cell's_moment_μB": 5.0, "guest's_Hirshfeld_moment_μB": 4.38, "highest_filled_level": {"over_the_film's_valence_edge_eV": -0.46, "share_on_the_guest": 0.67}, "lowest_empty_level": {"over_the_film's_valence_edge_eV": 2.26, "share_on_the_guest": 0.78}, "atoms_within_3.6_Å_of_the_guest_xyz": "O -1.56 1.34 -0.20; O 0.93 -1.87 0.12; O -1.17 -1.68 1.46; F 1.03 0.24 2.31; O -1.80 -0.62 -1.80; Si -2.27 0.94 -1.69; Si -0.22 -2.89 0.90; Si 2.61 -2.06 -0.13; O 2.96 -0.99 -1.26; F 1.67 1.84 -2.30; Si -2.17 2.45 0.96"}, "cell 2": {"from_its_crystal_eV": 7.85, "charge_correction_in_that_eV": 1.72, "film's_bonds_changed": "none", "neighbours_Å": "O 2.10, O 2.13, O 2.42", "guest's_Bader_charge_e": 1.49, "cell's_moment_μB": 5.0, "guest's_Hirshfeld_moment_μB": 4.45, "highest_filled_level": {"over_the_film's_valence_edge_eV": -0.85, "share_on_the_guest": 0.69}, "lowest_empty_level": {"over_the_film's_valence_edge_eV": 2.01, "share_on_the_guest": 0.82}, "atoms_within_3.6_Å_of_the_guest_xyz": "O 1.87 0.15 0.94; O -2.05 -0.28 -0.51; O -1.03 -2.01 0.87; F 1.54 -1.78 -1.31; F 0.14 -0.07 2.70; Si -2.55 -1.57 0.46; O -1.48 1.12 -2.54; Si 1.71 0.15 2.66; O 2.95 0.90 -1.33; Si -2.79 0.62 -1.76; Si 3.36 0.35 0.11"}, "cell 3": {"from_its_crystal_eV": 8.19, "charge_correction_in_that_eV": 1.76, "film's_bonds_changed": "none", "neighbours_Å": "O 2.08, O 2.08, O 2.54, F 2.57", "guest's_Bader_charge_e": 1.47, "cell's_moment_μB": 5.0, "guest's_Hirshfeld_moment_μB": 4.38, "highest_filled_level": {"over_the_film's_valence_edge_eV": -1.06, "share_on_the_guest": 0.65}, "lowest_empty_level": {"over_the_film's_valence_edge_eV": 1.71, "share_on_the_guest": 0.78}, "atoms_within_3.6_Å_of_the_guest_xyz": "O -0.70 1.68 -1.02; O 1.04 -1.28 1.27; O 1.04 2.19 0.77; F -2.34 -0.56 0.90; Si 0.15 2.98 -0.33; O 1.26 -2.69 -0.83; Si 0.85 -2.90 0.70; Si 1.69 -0.46 2.64; O -1.45 0.20 -2.94; O 0.38 0.16 3.32; O -0.71 -3.17 0.86; Si -1.33 1.75 -2.62; O 2.63 0.75 2.13; O 0.45 -1.63 -3.07"}}}, "+3": {"mean_from_its_crystal_eV": {"r²SCAN": 11.44, "r²SCAN+rVV10": 11.29, "PBEsol": 11.95}, "mean_from_the_free_atom_eV": {"r²SCAN": 3.94, "r²SCAN+rVV10": 3.33, "PBEsol": 3.17, "HSE06": 3.55, "DD-PBE0": 2.65}, "r²SCAN_lowest_sites": {"cell 1": {"from_its_crystal_eV": 11.31, "charge_correction_in_that_eV": 3.75, "film's_bonds_changed": "none", "neighbours_Å": "O 2.04, O 2.05, O 2.09, F 2.19, O 2.39", "guest's_Bader_charge_e": 1.98, "cell's_moment_μB": 4.0, "guest's_Hirshfeld_moment_μB": 3.42, "lowest_empty_level": {"over_the_film's_valence_edge_eV": -0.22, "share_on_the_guest": 0.75}, "atoms_within_3.6_Å_of_the_guest_xyz": "O 1.06 -1.75 0.00; O -1.24 1.62 -0.24; O -1.24 -0.34 -1.66; F 1.09 0.42 1.86; O -0.99 -1.68 1.39; Si -1.96 1.24 -1.73; Si 0.01 -2.87 0.83; Si 2.79 -1.91 -0.30; Si -1.95 2.74 0.90; O 3.15 -0.79 -1.39"}, "cell 2": {"from_its_crystal_eV": 11.61, "charge_correction_in_that_eV": 4.05, "film's_bonds_changed": "none", "neighbours_Å": "O 2.06, O 2.06, O 2.06, O 2.07, F 2.41", "guest's_Bader_charge_e": 1.92, "cell's_moment_μB": 4.0, "guest's_Hirshfeld_moment_μB": 3.38, "lowest_empty_level": {"over_the_film's_valence_edge_eV": -0.17, "share_on_the_guest": 0.75}, "atoms_within_3.6_Å_of_the_guest_xyz": "O -1.48 0.69 1.25; O 0.34 -1.83 0.89; O 1.22 -1.08 -1.27; O 0.03 0.92 -1.86; F -1.76 -1.25 -1.07; Si 1.23 -2.54 -0.41; Si 0.85 -0.29 -2.73; O -2.14 1.83 -1.03; Si -2.77 1.56 0.41; Si -0.86 -2.52 1.94; Si -1.20 2.07 -2.32; Si -1.69 0.17 2.91; O -1.11 -1.32 2.97; O -2.12 -2.72 0.97"}, "cell 3": {"from_its_crystal_eV": 11.39, "charge_correction_in_that_eV": 3.85, "film's_bonds_changed": "none", "neighbours_Å": "O 2.09, O 2.10, O 2.10, O 2.16, O 2.44, O 2.62", "guest's_Bader_charge_e": 1.92, "cell's_moment_μB": 4.0, "guest's_Hirshfeld_moment_μB": 3.29, "highest_filled_level": {"over_the_film's_valence_edge_eV": -2.09, "share_on_the_guest": 0.58}, "lowest_empty_level": {"over_the_film's_valence_edge_eV": -0.16, "share_on_the_guest": 0.72}, "atoms_within_3.6_Å_of_the_guest_xyz": "O -1.74 1.15 0.13; O 1.42 -1.53 0.23; O -0.70 0.08 1.98; O 0.47 0.24 -2.10; O 2.32 0.74 -0.13; O -0.84 -2.39 0.69; Si -2.32 0.36 1.53; O -1.65 -1.01 -2.17; Si 2.84 -0.79 -0.35; O 0.97 2.92 0.18; Si -1.06 0.30 -2.89; Si 0.66 -3.03 0.69; O -2.97 -1.02 1.13; Si -2.18 2.35 -1.01; Si 2.47 2.32 0.34; O -1.83 1.61 -2.39; Si 1.89 -0.21 -2.96; O 2.81 -1.03 -1.93; Si -0.06 0.35 3.55; Si -2.49 -2.52 0.65"}}}}, "doubts": ["Some of these results are doubtful; see the notes after them."], "notes_on_the_results": {"doubts": ["No lower charge than the stablest was tried.", "At charge 0, the cells' sites rank quite differently in PBEsol and DD-PBE0 than in r²SCAN, so the mean there is probably too high, and its levels unsure.", "At charge +1, the cells' sites rank quite differently in PBEsol and DD-PBE0 than in r²SCAN, so the mean there is probably too high, and its levels unsure."]}, "run_times": ["the guest's starting places, by geometry alone, 3 runs: 9 to 13 s each on 4 vCPUs (AMD EPYC 9755).", "relaxations with a learned potential, and not DFT, 24 runs (113 atoms): 3 to 22 s each on one shared H100.", "relaxations at each charge, in r²SCAN at the searches' cutoff, in our DFT code, 3 runs (113 atoms): 305 to 351 s each on one H100.", "single points in r²SCAN, then r²SCAN+rVV10, then PBEsol, with the search for lower states, in our DFT code, 15 runs (112 to 113 atoms): 63 to 383 s each on 8 vCPUs (AMD EPYC, AMD EPYC 9755).", "single points in HSE06, then DD-PBE0, with the search for lower states, in our DFT code, 3 runs (112 atoms): 13 to 17 s each on one H200.", "relaxations at each charge, in r²SCAN at the searches' cutoff, in our DFT code (113 atoms): 1,921 s on 4 vCPUs (AMD EPYC 9755).", "single points in HSE06, then DD-PBE0, with the search for lower states, in our DFT code, 12 runs (113 atoms): 30 to 62 s each on one H100.", "relaxations of the film with the guest taken out, in r²SCAN at the searches' cutoff, in our DFT code, 3 runs (112 atoms): 392 to 415 s each on 4 vCPUs (AMD EPYC 9755).", "the free atom in r²SCAN, in our DFT code (1 atoms): 25 s on 8 vCPUs (AMD EPYC).", "the free atom in r²SCAN+rVV10, in our DFT code (1 atoms): 38 s on 8 vCPUs (AMD EPYC).", "the free atom in PBEsol, in our DFT code (1 atoms): 18 s on 8 vCPUs (AMD EPYC).", "the free atom in HSE06, in our DFT code (1 atoms): 29 s on 8 vCPUs (AMD EPYC).", "the free atom in DD-PBE0, in our DFT code (1 atoms): 56 s on 8 vCPUs (AMD EPYC 9755).", "the guest's own crystal, relaxed in r²SCAN, in our DFT code (2 atoms): 18 s on 8 vCPUs (AMD EPYC).", "the guest's own crystal, relaxed in r²SCAN+rVV10, in our DFT code (2 atoms): 19 s on 8 vCPUs (AMD EPYC).", "the guest's own crystal, relaxed in PBEsol, in our DFT code (2 atoms): 13 s on 8 vCPUs (AMD EPYC)."]}